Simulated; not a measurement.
{"formula": "K2RuONI5", "space_group": "Pnma", "property": "barrier to an ion's migration", "of": {"ion": "K", "charge": 1, "mechanism": "vacancy", "path": "the easiest that leads in all three directions"}, "method": {"name": "r²SCAN+rVV10 in a supercell, on paths from nudged elastic bands in the learned potential PET-MAD", "program": "The DFT code, with UPET 0.3.1 and ASE 3.30 for the paths", "known_error": ""}, "notes": ["The barrier is the least energy, above the lowest form of one isolated vacancy, at which the hops that were found join into one network in three directions. The energy to make the vacancy, its binding to other defects, and zero-point motion are left out.", "The supercell has 80 atoms and repeats every 13.9 Å, with the crystal's lattice held. The vacancy is made by removing K⁺, against a uniform background charge, so no polaron goes with it.", "The potential's own figures and the size corrections come from structures that the learned potential PET-MAD relaxed and DFT didn't. The potential was trained on r²SCAN, and has no notion of charge.", "Each energy has its own size correction, for the strain between the defect and its periodic copies, which the potential finds in a cell of 320 atoms.", "The search follows a limited number of forms and hops, and can miss a lower path.", "Fixed settings of the search for hops, unless a run says otherwise: BFGS relaxes the defect's forms to 0.015 eV/Å or for 150 steps, whichever comes first. Each hop is first relaxed halfway along, in up to 5 of the roomiest ways past the atoms in between. Only hops that may bear on a barrier, and a few more, get a band, by one of those ways. Another way gets one only if its middle lies below that band's top, so a lower way can be missed. A band starts with 5 to 9 images between its ends, and has springs of 1 eV/Å² and the improved tangent. FIRE moves it to 0.3 eV/Å or for 25 steps, and then, with its top image climbing and looser limits for the others, to 0.04 eV/Å or for 80 steps. A band that passes a resting place is split there. A top image that hasn't settled is then moved on its own, by BFGS. A hop is given up if its ends relax to other places, if over 0.12 eV/Å is left on its top image, or if an atom jumps over 2.2 Å between images. In a larger cell BFGS relaxes each form and saddle to 0.01 eV/Å or for 110 steps, with a saddle kept from moving along its unstable mode, or along its band if none is found. It counts as lost there if its fastest atom's distance to one of its 4 nearest neighbours changes by over 0.3 Å. Any band still running 120 minutes into the search is stopped, and so is any relaxation at 180 minutes.", "Fixed settings of the denser bands in PET-MAD: up to 12 hops that still have no saddle, and may decide the easiest path or the barrier that was asked for, get such bands from two starts, and keep the lower. Those have 7 to 35 images between their ends, whatever number the run has set, and springs of 5 eV/Å². FIRE moves them whole for up to 250 steps, and only then do their top images climb, by BFGS. They are given up 220 minutes into the search, and in this potential the search's other two limits on time are 180 minutes longer than usual.", "Fixed settings of DFT's correction of a hop: it takes up to 10 quasi-Newton steps, which start from the potential's force constants and move no atom over 0.2 Å. They end once the next is predicted to change the energy by under 0.02 eV, or 0.06 after the last that is allowed, and that change is added. A saddle whose first forces reach 0.15 eV/Å (rms) is also tested by a step off it, if any step is left.", "The values leave out spin–orbit coupling.", "The remaining notes are on the crystal's structure and ground state.", "The gap of a halide in r²SCAN+rVV10 is typically 25 to 35% too narrow, by our tests.", "With spin–orbit coupling a gap in r²SCAN+rVV10 is usually too narrow, so it needn't be nearer the real one than the gap without."], "caution": "Some of these results are doubtful; see the notes after them.", "values": {"barrier_in_all_three_directions_eV": 1.2, "hops_calculated_in_DFT": [{"between": "two K sites", "length_Å": 5.75, "direction": "along b", "saddle_above_the_lowest_form_eV": 1.2}], "neighbours_of_the_moving_ion": {"at_the_limiting_saddle": "1 O at 2.77 Å and 1 N at 2.99 Å", "nearest_other_atom_there": "I at 3.13 Å", "nearest_O_there_had_they_not_moved": "2.42 Å", "nearest_O_when_it_is_on_its_lattice_site": "2 at 4.38 to 4.64 Å"}, "size_correction_in_the_barrier_eV": -0.06, "by_the_learned_potential_alone": {"barrier_in_all_three_directions_eV": 1.14, "energies_along_the_limiting_hop_without_size_correction_eV": [0.0, 0.14, 0.4, 0.73, 1.06, 1.2, 1.08, 0.78, 0.42, 0.14, 0.0], "limiting_hop_bows_by_Å": 1.0}}, "structure": {"cell": {"a": 14.663, "b": 11.529, "c": 7.714}, "sites": [["K", "8d", 0.1415, 0.0006, 0.1537], ["Ru", "4c", 0.1081, 0.25, 0.6816], ["O", "4c", 0.4673, 0.25, 0.0757], ["N", "4c", 0.0195, 0.25, 0.535], ["I", "4c", 0.0017, 0.25, 0.9735], ["I", "4c", 0.2218, 0.25, 0.4001], ["I", "4c", 0.261, 0.25, 0.8877], ["I", "8d", 0.1104, 0.0129, 0.6879]], "relaxed_in": "r²SCAN+rVV10", "starting_structure": "a calculated one from the Materials Project"}, "ground_state": {"method": "r²SCAN+rVV10", "program": "dft", "energy_above_hull_meV_per_atom": 59, "magnetic_order": "none"}, "notes_on_the_results": {"notes": ["The path also needs 2 other kinds of hop, with lower saddles, which this calculation left to the potential.", "On the potential's vacancy and saddle, r²SCAN+rVV10 found forces of 0.08 eV/Å (rms). Relaxing them in r²SCAN+rVV10 moved atoms by up to 0.06 Å. That took 1 step for the vacancy and 1 step for the saddle.", "Of 10 candidate hops, the potential has a finished band for 8. With no correction for the cell's size, it has the limiting hop's top at 1.20 eV. The lowest hops that this calculation left to the potential are one of 4.78 Å along ⟨101⟩, with its top at 0.64 eV; one of 5.00 Å, at 0.69 eV; one of 5.78 Å along b, at 1.38 eV. Those with no finished band include one of 7.48 Å in the ac plane, whose roughly relaxed middle lies at 1.89 eV.", "The easiest path, which crosses the crystal in the ac plane, takes 0.62 eV, by a calculation that rests partly on structures which only the potential relaxed.", "To the potential this lattice is squeezed, with a mean pressure of 0.5 GPa, which can shift its own values.", "In the supercell the potential has 0.69 eV for the saddle that limits its own easiest path, and on the same structures, with no atom moved, a second potential, PET-OMat, has 0.64 eV.", "The remaining notes are on the crystal's structure and ground state.", "The ground state's band edges weren't searched for again with spin–orbit coupling, so its gap with that may be too wide."]}, "run_times": {"this_property": ["The learned potential PET-MAD, relaxations and nudged elastic bands for a vacancy's hops, then single points of the smaller cell in PET-OMat (79 atoms, at least 8 paths, minima and saddles relaxed again with 319 atoms): 12 min on 16 vCPUs (Intel Xeon).", "The learned potential PET-MAD, finite-difference Hessian to precondition DFT's steps, 2 runs (79 atoms): 56 to 83 s each on 4 vCPUs.", "r²SCAN+rVV10 single point, 4 runs (79 atoms, 1 k-point, charged cell): 14 to 44 s each on 16 vCPUs, summing to 1.8 min.", "Together these used 3.7 vCPU-hours."]}}